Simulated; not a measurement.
{"formula": "Y2ZrSe5", "space_group": "Cmcm", "property": "electric field gradients and quadrupole couplings", "method": {"name": "r²SCAN+rVV10", "program": "dft", "known_error": "In our tests on 74 crystals, 83 quadrupole couplings of various elements lay typically 10% from the measured ones, and within 25% four times in five, though small ones can be far off."}, "notes": ["The gradients are for atoms at rest. Vzz is the tensor's principal value of largest size. A coupling is the size of eQVzz/h, for the isotope's tabulated quadrupole moment Q (Stone, IAEA, INDC(NDS)-0833, 2021). A site's number counts its element's sites in the structure's order.", "The remaining notes are on the crystal's structure and ground state.", "The gap in r²SCAN+rVV10 is typically 20 to 30% too narrow, by our tests."], "caution": "The crystal's structure or ground state is in some doubt; see the notes after the results.", "values": {"sites": {"Y": {"Vzz_1e21_V_per_m2": 1.58, "asymmetry": 0.58}, "Zr": {"Vzz_1e21_V_per_m2": 7.38, "asymmetry": 0.23, "Vzz_axis": "along a (towards a neighbouring Se)", "isotope": "91Zr", "quadrupole_coupling_size_MHz": 31.4, "highest_NQR_line_MHz": 9.33}, "Se1": {"Vzz_1e21_V_per_m2": 9.25, "asymmetry": 0.23}, "Se2": {"Vzz_1e21_V_per_m2": -6.4, "asymmetry": 0.26}, "Se3": {"Vzz_1e21_V_per_m2": -1.99, "asymmetry": 0.79}}}, "structure": {"cell": {"a": 5.485, "b": 13.368, "c": 13.211}, "sites": [["Y", "8f", 0, 0.1491, 0.0601], ["Zr", "4c", 0, 0.8039, 0.25], ["Se", "4c", 0, 0.2636, 0.25], ["Se", "8f", 0, 0.0488, 0.6238], ["Se", "8f", 0, 0.3183, 0.5809]], "relaxed_in": "r²SCAN+rVV10", "starting_structure": "a calculated one from the Alexandria database"}, "ground_state": {"method": "r²SCAN+rVV10", "program": "dft", "energy_above_hull_meV_per_atom": 119, "magnetic_order": "none"}, "notes_on_the_results": {"notes": ["The remaining notes are on the crystal's structure and ground state.", "Another structure of this formula, one built by analogy with a form of Sm₂ZrSe₅, in space group Pnma, lies 109 meV per atom below the crystal."]}, "run_times": {"this_property": ["r²SCAN+rVV10 single point with electric field gradients (16 atoms, 80 k-points): 20 s on 16 vCPUs (Intel Xeon)."]}}